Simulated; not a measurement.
{"formula": "ZrTi5Nb2", "space_group": "Fmm2", "property": "orbital make-up of the electronic states", "method": {"name": "r²SCAN, with Löwdin's projections of the states", "program": "our DFT code", "known_error": "In our tests on 61 crystals, our DFT code and VASP agreed within 0.05 eV on a centre and 1 point on a share nine times in ten, but another choice of orbitals often changes a share by 10 to 60% of itself, and typically moves a centre by 0.1 eV, or by 0.3 for an early metal's d and 0.7 for a metal's p."}, "notes": ["Our DFT code projects the states on free atoms' orbitals, made orthogonal by Löwdin's method, and our own script averages over energy, so counts and shares are approximate.", "A shell's centre is the mean energy of the middle 80% of its filled states, over all its element's atoms, and its marks are the means around their 10% and 90% points. Its count includes its share of the bonds, so a formally empty shell has one too.", "Energies are from the Fermi level, and states are counted down to −17 eV. A shell may have gaps between its marks, so its centre is a mean and needn't be a level. Weight in a distant band can pull a mark far out, and the centre too.", "Densities of states are of both spins, and are converged to about 5%, except beside narrow peaks and in dips. Those at the Fermi level are averaged over about 0.1 eV, so beside a steep edge they take in its tail.", "The rest of the states lies in shells that aren't named, such as most elements' outer s, or in no orbital, as between the atoms. Most metals' empty p shells aren't projected on, so their neighbours' counts and shares take in part of that weight."], "caution": "The crystal's structure or ground state is in some doubt; see the notes after the results.", "values": {"filled_shells": {"Zr 4d": {"electrons_per_atom": 3.3, "centre_eV": -1.53, "lower_mark_eV": -2.9, "upper_mark_eV": -0.4}, "Ti 3d": {"electrons_per_atom": 2.9, "centre_eV": -1.17, "lower_mark_eV": -2.5, "upper_mark_eV": -0.2}, "Nb 4d": {"electrons_per_atom": 4.5, "centre_eV": -1.53, "lower_mark_eV": -2.8, "upper_mark_eV": -0.4}}, "states_at_the_fermi_level_per_eV_per_atom": 0.96, "mean_states_per_eV_per_atom_in_ranges_from_the_fermi_level": {"−1.5 to 0 eV": 1.4, "−0.3 to 0 eV": 1.29, "0 to 0.3 eV": 0.97, "0 to 1.5 eV": 1.09}, "shares_at_the_fermi_level_percent": {"Ti 3d": 56, "Nb 4d": 19, "Zr 4d": 9, "the rest": 16}, "states_at_the_fermi_level_per_eV_per_atom_of_its_element": {"Zr 4d": 0.69, "Ti 3d": 0.86, "Nb 4d": 0.75}}, "structure": {"cell": {"a": 6.654, "b": 9.062, "c": 9.727}, "sites": [["Zr", "4a", 0, 0, 0], ["Ti", "4a", 0, 0, 0.4982], ["Ti", "8b", 0.25, 0.25, 0.0419], ["Ti", "8d", 0.2427, 0, 0.749], ["Nb", "8c", 0, 0.2431, 0.2838]], "relaxed_in": "r²SCAN", "starting_structure": "a calculated one from the Alexandria database"}, "ground_state": {"method": "r²SCAN", "program": "our DFT code", "energy_above_hull_meV_per_atom": 88, "magnetic_order": "antiferromagnetic"}, "notes_on_the_results": {"notes": ["Within 1.5 eV of the Fermi level the density of states, per eV and atom and averaged over about 0.1 eV, is highest (1.80) at −0.65 eV. It stays above half of that from −1.38 to +1.18 eV. Within 1.5 eV of the Fermi level it is lowest (0.56) at +1.40 eV.", "The remaining notes are on the crystal's structure and ground state.", "Only some starts reach its moments, and DFT often gives such a metal moments that the real one lacks, so this one's may not be real."]}, "run_times": {"this_property": ["Our DFT code, r²SCAN single point with density of states (16 atoms, 6×6×6 k-mesh, 10×10×10 k-mesh for the density of states, spin-polarised): 2.4 min on 16 vCPUs (AMD EPYC)."]}}